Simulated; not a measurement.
{"formula": "Bi4As2S3", "space_group": "P-3m1", "property": "Seebeck coefficient against doping and temperature", "of": {"carriers": "electrons"}, "method": {"name": "Boltzmann equation at a constant relaxation time, on r²SCAN's bands with spin–orbit coupling and without rVV10", "program": "The DFT code and BoltzTraP2 26.3.1", "known_error": "In our tests on six undoped semimetals at 300 K, it had the wrong sign in four, and missed the measured coefficients by 9 to 177 μV/K. In later tests with the DFT code on ScAs and WSi₂, whose bands overlap by over 1 eV, it had the right signs, and missed their small coefficients by up to 7 μV/K. In our tests on 18 doped crystals with gaps under 1 eV in r²SCAN, it missed 76 measured coefficients by 24 μV/K in the median, and nine in ten by under 100. Our checks add no k-points between the lines that a note describes, so a value can occasionally be off by several times what they show, above all where many bands cross near an edge, as in a supercell."}, "notes": ["Each mass is that of one parabolic band with as many electrons and the same conductivity or Seebeck coefficient. Those are of the electrons alone, and count the undoped crystal's own among them.", "While one sign of carrier conducts, the coefficient depends on how the relaxation time changes with energy, and not on its length. The second set of values has scattering in proportion to the density of states, which in doped crystals missed measurements by more, nearly always falling short, and sometimes had the wrong sign.", "Doping only moves the Fermi level in the static crystal's bands, which is crude at 10²¹ per cm³. Phonon drag and polarons are left out, and whether the crystal can be so doped or so heated isn't calculated.", "The remaining notes are on the crystal's structure and ground state.", "Without spin–orbit coupling, the gap in r²SCAN+rVV10 of a compound of Pb, Bi or Po can be far wider than the real one, as it is in PbTe and Bi₂Te₃.", "With spin–orbit coupling a gap in r²SCAN+rVV10 is usually too narrow, so it needn't be nearer the real one than the gap without."], "caution": "Some of these results are doubtful; see the notes after them.", "values": {"net_doping_per_cm3": [1e+18, 1e+19, 1e+20, 1e+21], "seebeck_coefficient_microvolt_per_K": {"300 K": [30, -77, -51, null], "600 K": [41, 13, -74, null], "900 K": [26, 16, -61, null]}, "seebeck_coefficient_with_scattering_by_density_of_states_microvolt_per_K": {"300 K": [-88, -58, -50, null], "600 K": [-84, -83, -62, null], "900 K": [-86, -85, -60, null]}, "seebeck_coefficient_by_axis_microvolt_per_K": {"a": {"300 K": [25, -80, -51, null], "600 K": [16, -10, -75, null], "900 K": [-2, -11, -67, null]}, "c": {"300 K": [167, 38, -16, null], "600 K": [430, 430, 70, null], "900 K": [359, 354, 127, null]}}, "conductivity_over_relaxation_time_1e18_per_ohm_m_s": {"300 K": [1.0, 1.4, 6.8, null], "600 K": [3.4, 3.4, 6.9, null], "900 K": [6.4, 6.4, 8.0, null]}, "conductivity_over_relaxation_time_by_axis_1e18_per_ohm_m_s": {"a": {"300 K": [1.5, 2.0, 10, null], "600 K": [4.8, 4.9, 10, null], "900 K": [8.8, 8.9, 12, null]}, "c": {"300 K": [0.1, 0.11, 0.067, null], "600 K": [0.63, 0.52, 0.14, null], "900 K": [1.5, 1.4, 0.79, null]}}, "undoped_seebeck_coefficient_microvolt_per_K": {"300 K": 49, "600 K": 45, "900 K": 28}, "undoped_seebeck_coefficient_with_scattering_by_density_of_states_microvolt_per_K": {"300 K": -90, "600 K": -84, "900 K": -86}, "undoped_seebeck_coefficient_by_axis_microvolt_per_K": {"a": {"300 K": 44, "600 K": 19, "900 K": -1}, "c": {"300 K": 190, "600 K": 430, "900 K": 360}}, "undoped_conductivity_over_relaxation_time_1e18_per_ohm_m_s": {"300 K": 1.0, "600 K": 3.4, "900 K": 6.4}, "undoped_conductivity_over_relaxation_time_by_axis_1e18_per_ohm_m_s": {"a": {"300 K": 1.5, "600 K": 4.8, "900 K": 8.8}, "c": {"300 K": 0.11, "600 K": 0.64, "900 K": 1.5}}, "undoped_carriers_of_each_sign_per_cm3": {"300 K": 5e+18, "600 K": 2.6e+19, "900 K": 6.4e+19}, "fermi_level_above_the_conduction_band_bottom_eV": {"300 K": [0.03, 0.06, 0.21, null], "600 K": [0.07, 0.08, 0.21, null], "900 K": [0.13, 0.13, 0.22, null]}, "conductivity_mass_in_electron_masses": {"300 K": [0.23, 0.26, 0.41, null], "600 K": [0.35, 0.36, 0.42, null], "900 K": [0.42, 0.43, 0.46, null]}, "seebeck_mass_in_electron_masses": {"300 K": [0.25, 0.26, 0.37, null], "600 K": [0.31, 0.31, 0.32, null], "900 K": [0.33, 0.33, 0.33, null]}, "highest_power_factor_over_relaxation_time_1e10_W_per_m_K2_s": {"300 K": 1.9, "600 K": 10, "900 K": 24}, "doping_at_that_power_factor_per_cm3": {"300 K": 8e+19, "600 K": 4e+20, "900 K": 5e+20}, "seebeck_coefficient_at_that_power_factor_microvolt_per_K": {"300 K": -59, "600 K": -74, "900 K": -103}, "gap_of_these_bands_eV": 0.05}, "structure": {"cell": {"a": 4.109, "c": 16.239}, "sites": [["Bi", "2c", 0, 0, 0.3339], ["Bi", "2d", "1/3", "2/3", 0.1126], ["As", "2d", "1/3", "2/3", 0.7887], ["S", "1a", 0, 0, 0], ["S", "2d", "1/3", "2/3", 0.4179]], "relaxed_in": "r²SCAN+rVV10", "starting_structure": "a calculated one from the Alexandria database"}, "ground_state": {"method": "r²SCAN+rVV10", "program": "dft", "energy_above_hull_meV_per_atom": 60, "magnetic_order": "none"}, "notes_on_the_results": {"notes": ["The undoped crystal's own electrons and holes change the coefficient by 10 μV/K or more up to 10¹⁹ per cm³ at 300 K, up to 10²⁰ at 600 K and up to 10²⁰ at 900 K, and the second set's often at heavier doping and lower temperature too. Those values, of which some even have their sign reversed, hang on the gap, and on giving electrons and holes the same relaxation time. r²SCAN usually makes a gap too narrow. HSE06 gives these bands a gap of 0.10 eV.", "The bands have a gap of 0.05 eV, against a gap of 0.81 eV without spin–orbit coupling. A narrow gap or an overlap can change much with the method, and these results with it.", "The sums count the calculated bands' states within 1.2 eV of the band edges, with BoltzTraP2's limit on the Fermi function's argument (fd._FD_XMAX) set to 60. For the second set, our script finds the mean squared velocity at each energy in bins of 0.005 meV, on up to eight randomly shifted k-meshes.", "BoltzTraP2 interpolated the bands from 2,555 k-points that symmetry leaves distinct, and misses further points near the edges by about 1 meV. The crystal's lattice planes lie up to 16.2 Å apart, so each k-point near a band edge was put on a line of 16 across the zone, at right angles to those planes. As a check, the sums were repeated with lines of half as many, and with a Fourier series that is smoother from one line to the next, and on a coarser mesh of the interpolated bands, each time with other random shifts. That changes the given tables of Seebeck coefficients and conductivities by 2% or less, with a coefficient's size taken as at least 86 μV/K and at most 500.", "The undoped values hang on the gap, and the coefficient above all on the assumption that electrons and holes have the same relaxation time. At 300, 600 and 900 K the two sets disagree even in its sign, so the bands alone don't settle it.", "A null Seebeck coefficient at one doping is where the Fermi level would lie over 0.5 eV beyond the gap, which wasn't calculated.", "The values without an axis are for grains of all orientations side by side. It can conduct under 5% as well along c as it does at best, so the coefficient there is of little use, and a few carriers of the other sign can set it.", "The highest power factor is sought among the dopings of 10¹⁷ to 10²¹ per cm³ that give the coefficient the carriers' own sign, and leave the Fermi level within 0.5 eV of the gap. At 600 and 900 K it is still rising at one of those limits. At 300 and 600 K its coefficient is under 100 μV/K in size, so the carriers' own conduction of heat would leave a poor thermoelectric.", "The remaining notes are on the crystal's structure and ground state.", "The crystal's relaxation moved far from the starting structure."]}, "run_times": {"this_property": ["r²SCAN single point, 2 runs (9 atoms): 7 s (72 k-points) and 9 s (225 k-points) on 4 vCPUs (AMD EPYC).", "r²SCAN single point with band energies (9 atoms, 144 k-points, bands at 96 k-points): 9 s on 16 vCPUs (AMD EPYC).", "r²SCAN single point with band energies, 2 runs (9 atoms, 144 k-points): 14 s (bands at 36 k-points) and 16 s (bands at 51 k-points) on 4 vCPUs (AMD EPYC).", "r²SCAN+SOC single point with band energies, 13 runs (9 atoms, 98 k-points): from 17 s (bands at 27 k-points) to 3.7 min (bands at 244 k-points) on 16 vCPUs, summing to 15 min.", "BoltzTraP2, band interpolation and Boltzmann transport, 4 runs (9 atoms, 8 bands): from 53 s (1,287 irreducible k-points) to 2.0 min (2,555 irreducible k-points) on 4 vCPUs (AMD EPYC), summing to 6.1 min.", "Together these used 4.4 vCPU-hours."]}}